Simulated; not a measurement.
{"formula": "CoNiPdPt", "space_group": "I-4m2", "property": "magnetocrystalline anisotropy and orbital moments", "method": {"name": "r²SCAN with spin–orbit coupling, in the projected form, by second variation, summed by tetrahedra", "program": "dft", "known_error": "On 20 ferromagnetic metals in our tests, given their measured structures and orders, it had the measured easy direction for 16 and the anisotropy constant within a factor of two for 10, but another order can reverse its sign. r²SCAN has no unique form for spins that can tilt. On 60 random magnets with small cells, in the DFT code but with smearing, older PAW data and coarser k-meshes, the spin–orbit part in its multicollinear form, which we trust less, differed from the projected form's by a median of 21%, and had the other sign for 6. In the projected form, second variation came within 10% of self-consistent runs for 56 of the 58 of those that had both."}, "notes": ["With so heavy an element, second variation can be a third off a self-consistent result.", "The anisotropy is for 0 K, and includes the dipolar energy. We haven't tested the orbital moments against measurements.", "The remaining notes are on the crystal's structure and ground state.", "r²SCAN puts the magnetic metals Cr, Fe and Co too low in energy beside many of their compounds, so one that has been made can seem unstable, most of all where that element is among its competing phases.", "r²SCAN can give a metal moments that are too large, or that the real one lacks, and can choose the wrong order."], "structure": {"cell": {"a": 3.893, "c": 6.981}, "sites": [["Co", "2a", 0, 0, 0], ["Ni", "2b", 0, 0, 0.5], ["Pd", "2c", 0, 0.5, 0.25], ["Pt", "2d", 0, 0.5, 0.75]], "relaxed_in": "r²SCAN", "starting_structure": "a calculated one from the Alexandria database"}, "values": {"anisotropy_constant_MJ_per_m3": -4.82, "anisotropy_energy_meV_per_magnetic_atom": -0.8, "easy_plane_at_right_angles_to": "c", "direction_is_clear_of_the_k_point_error": true, "field_that_turns_it_out_of_the_plane_T": 14, "spin_magnetisation_T": 0.85, "orbital_moments_μB": {"spins along c": {"Co": 0.083, "Ni": 0.048, "Pd": -0.009, "Pt": 0.142}, "spins along a": {"Co": 0.081, "Ni": 0.04, "Pd": 0.015, "Pt": 0.143}}}, "ground_state": {"method": "r²SCAN", "program": "dft", "energy_above_hull_meV_per_atom": 25, "magnetic_order": "ferromagnetic"}, "notes_on_the_results": {"notes": ["Spin–orbit coupling is added to the collinear state by second variation. In r²SCAN the spin moments within atomic spheres are Co 2.23, Ni 0.98, Pd 0.35, Pt 0.45 μB. The magnetic atoms are taken to be those of Co and Ni.", "The spins lie in the plane at right angles to c. Along c they cost 0.80 meV per magnetic atom more, so K = −4.82 MJ/m³, to within about 0.21 from the k-points and how they are summed.", "In meV per magnetic atom, the energy along a less that along c is made of −0.79 from spin–orbit coupling in second variation with smearing, +0.00 from removing the smearing and +0.00 from the dipolar fields between the atoms (without a sample's shape). Half the change in each element's spin–orbit energy is Co −0.06, Ni +0.05, Pd −0.32, Pt −0.38. That splits what two elements cause together equally between them, and would add up to the first part if second order were exact.", "Orbital moments are means over a site's atoms, projected on orthogonalised (Löwdin) atomic orbitals, in second variation, and positive where parallel to the atom's spin.", "As a magnet it has no easy axis, and so no magnetic hardness.", "The dipolar part is summed over the spin density of the run without spin–orbit coupling. It leaves out each atom's field on itself, taking an atom to be all the points that lie nearest to it.", "In its projected form, r²SCAN sees the spin density only along the direction that is being tested, so a tilt of the spins away from that direction has no exchange field.", "The finest k-mesh has 23,328 points. The directions' energies are summed on it by tetrahedra, which have no smearing but converge more slowly with the k-mesh. The density, the spin and orbital moments and the elements' shares have a Gaussian smearing of 0.1 eV. The PAW data and the cutoff, of 627 eV, are the defaults of the DFT code."]}, "run_times": {"this_property": ["r²SCAN single point (4 atoms, 864 k-points, spin-polarised): 40 s on 4 vCPUs (Intel Xeon).", "NumPy and SciPy, dipolar sum over the spin density: 2 s on 4 vCPUs (Intel Xeon).", "r²SCAN single point with force-theorem magnetic anisotropy, continued from the converged state, 2 runs (4 atoms, 864 k-points, spin-polarised): 4.8 min (6,912-point k-mesh for the non-self-consistent bands) and 11 min (23,328-point k-mesh for the non-self-consistent bands) on 4 vCPUs (Intel Xeon).", "Together these used 66 vCPU-minutes."]}}